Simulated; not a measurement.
{"formula": "Ba2Te2Se5", "space_group": "Imma", "property": "electric field gradients and quadrupole couplings", "method": {"name": "r²SCAN+rVV10", "program": "dft", "known_error": "In our tests on 74 crystals, 83 quadrupole couplings of various elements lay typically 10% from the measured ones, and within 25% four times in five, though small ones can be far off."}, "notes": ["The gradients are for atoms at rest. Vzz is the tensor's principal value of largest size. A coupling is the size of eQVzz/h, for the isotope's tabulated quadrupole moment Q (Stone, IAEA, INDC(NDS)-0833, 2021). A site's number counts its element's sites in the structure's order.", "Spin–orbit coupling is left out, which can move the gradients at and beside Te. In our tests it moved some heavy elements' by next to nothing, and Bi's in Bi₂Se₃ by over half."], "caution": "Some of these results are doubtful; see the notes after them.", "values": {"sites": {"Ba": {"Vzz_1e21_V_per_m2": -5.37, "asymmetry": 0.51, "Vzz_axis": "at 33° to its shortest bond (to Se)", "isotope": "137Ba", "quadrupole_coupling_size_MHz": 30.6, "highest_NQR_line_MHz": 16.0}, "Te1": {"Vzz_1e21_V_per_m2": null}, "Te2": {"Vzz_1e21_V_per_m2": -63.9, "asymmetry": 0.19}, "Se1": {"Vzz_1e21_V_per_m2": 38.1, "asymmetry": 0.57}, "Se2": {"Vzz_1e21_V_per_m2": 42.9, "asymmetry": 0.04}, "Se3": {"Vzz_1e21_V_per_m2": 45.1, "asymmetry": 0.02}}}, "structure": {"cell": {"a": 7.298, "b": 22.176, "c": 7.787}, "sites": [["Ba", "8h", 0, 0.0995, 0.4623], ["Te", "4a", 0, 0, 0], ["Te", "4e", 0, 0.25, 0.0997], ["Se", "4e", 0, 0.25, 0.4166], ["Se", "8g", 0.25, 0.5123, 0.25], ["Se", "8h", 0, 0.1266, 0.0362]], "relaxed_in": "r²SCAN+rVV10", "starting_structure": "a calculated one from the Alexandria database"}, "ground_state": {"method": "r²SCAN+rVV10", "program": "dft", "energy_above_hull_meV_per_atom": 130, "magnetic_order": "none"}, "notes_on_the_results": {"notes": ["In 10²¹ V/m², Vzz comes out as +7.06 (asymmetry 0.63) at Te1. That isn't given as a value, since it changes much with the k-points.", "At Te2, Se1, Se2 and Se3, a coarser mesh of k-points may change the gradient by up to a quarter, or by 0.04 × 10²¹ V/m² where it is small.", "The remaining notes are on the crystal's structure and ground state.", "The crystal's relaxation began in space group Ima2 with 18 atoms in the primitive cell, and ended within 0.03 Å of the higher symmetry of space group Imma."]}, "run_times": {"this_property": ["r²SCAN+rVV10 single point with electric field gradients, 2 runs (18 atoms): 34 s (288 k-points) and 44 s (147 k-points) on 16 vCPUs."]}}